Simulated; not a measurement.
{"formula": "K2U3Te4O18", "space_group": "P-1", "property": "Bader charges", "method": {"name": "r²SCAN, with Bader's analysis of the density", "program": "our DFT code", "known_error": "In our tests on over 100 crystals, our DFT code's and VASP's mean charges of an element differed by 0.01 e in the median, and by about 0.3 e at most, in perchlorates, where our DFT code's match a calculation with all the electrons."}, "notes": ["Sites are numbered by element in the order of the structure's list, and are given only where an element's atoms differ by 0.05 e or more.", "A Bader charge is not an oxidation state: in a salt it's usually smaller, and in an alloy it also counts how the atoms share the space.", "Our own script averages the atoms' charges, and gives any maximum of the density on a bond between two like atoms of a non-metal or metalloid to those atoms.", "The values leave out spin–orbit coupling.", "The remaining notes are on the crystal's structure and ground state.", "The measured crystal that matches it was made under high pressure, and may be only metastable at normal pressure.", "Where empty 5f levels set the gap, that in r²SCAN can be far narrower than a hybrid functional's, and we haven't tested it against measurement.", "With spin–orbit coupling a gap in r²SCAN is usually too narrow, so it needn't be nearer the real one than the gap without."], "structure": {"cell": {"a": 6.879, "b": 7.032, "c": 9.505, "alpha": 73.39, "beta": 80.78, "gamma": 81.97}, "sites": [["K", "2i", 0.4296, 0.2122, 0.1344], ["U", "1a", 0, 0, 0], ["U", "2i", 0.1269, 0.5413, 0.8037], ["Te", "2i", 0.2021, 0.1206, 0.5982], ["Te", "2i", 0.3279, 0.6949, 0.3739], ["O", "2i", 0.0097, 0.3045, 0.0166], ["O", "2i", 0.1071, 0.399, 0.2738], ["O", "2i", 0.104, 0.8785, 0.4001], ["O", "2i", 0.1343, 0.2149, 0.769], ["O", "2i", 0.2171, 0.8605, 0.7174], ["O", "2i", 0.2494, 0.9332, 0.0543], ["O", "2i", 0.3031, 0.5329, 0.5694], ["O", "2i", 0.3662, 0.477, 0.8733], ["O", "2i", 0.4899, 0.887, 0.3797]], "relaxed_in": "r²SCAN", "starting_structure": "a measured one from the Crystallography Open Database"}, "values": {"mean_charges_e": {"K": 0.89, "U": 3.06, "Te": 2.43, "O": -1.15}, "charges_of_unlike_sites_e": {"Te1": 2.48, "Te2": 2.39, "O1": -1.16, "O2": -1.0, "O3": -1.23, "O4": -1.24, "O5": -1.23, "O6": -1.01, "O7": -1.24, "O8": -1.0, "O9": -1.23}, "mean_basin_volumes_Å3": {"K": 19.4, "U": 14.4, "Te": 18.4, "O": 15.4}}, "ground_state": {"method": "r²SCAN", "program": "our DFT code", "energy_above_hull_meV_per_atom": 0, "magnetic_order": "none"}, "run_times": {"this_property": ["Our DFT code, r²SCAN single point with Bader charges (27 atoms, 96 k-points): 47 s on 16 vCPUs (AMD EPYC)."]}}